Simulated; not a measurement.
{"formula": "SrMo(BO3)2", "space_group": "R-3", "property": "effective masses", "method": {"name": "r²SCAN+U without spin–orbit coupling or phonons, as the bare bands' conductivity masses, averaged over each edge's carriers at 300 K", "program": "Our DFT code and BoltzTraP2 26.3.1"}, "notes": ["A carrier's mass is the harmonic mean over directions.", "The distance to the next band is the least at one k-point, among the states within 0.1 eV of the edge.", "A density-of-states mass is that of one band with both spins which would hold as many carriers.", "The moments are held in their order, which a real crystal may have lost at 300 K. Another order, even of nearly the same energy, can halve or double a heavy mass.", "These masses can depend strongly on the U, and with the same U two codes differed by a quarter in one of our tests. Real carriers in such a crystal may hop as small polarons, which are left out.", "Coordinates of k are in the reciprocal axes of the conventional cell.", "The remaining notes are on the crystal's structure and ground state.", "The gap in r²SCAN+U may be too narrow, but a U on Mo or W can also open a gap in a crystal that is really a metal.", "r²SCAN+U can choose the wrong magnetic order, or give one to a crystal that really has none."], "caution": "Some of these results are doubtful; see the notes after them.", "values": {"electron_mass_mₑ": 2.8, "electron_masses_by_direction_mₑ": {"in the ab plane": 2.2, "along c": 6.8}, "electron_density_of_states_mass_mₑ": 1.8, "effective_density_of_conduction_states_at_300_K_per_cm3": 5.8e+19, "conduction_bottom_at": "Γ", "distance_to_the_next_conduction_band_of_its_spin_eV": 3.34, "distance_to_the_conduction_bottom_of_the_other_spin_eV": 1.22, "hole_mass_mₑ": 5.9, "hole_masses_by_direction_mₑ": {"in the ab plane": 5.5, "along c": 6.9}, "hole_density_of_states_mass_mₑ": 11, "effective_density_of_valence_states_at_300_K_per_cm3": 9.4e+20, "valence_top_at": "zone-boundary point k = (0.5, 0, 0.5)", "distance_to_the_next_valence_band_of_its_spin_eV": 0.0, "distance_to_the_valence_top_of_the_other_spin_eV": 1.36}, "structure": {"cell": {"a": 4.938, "c": 16.734}, "sites": [["Sr", "3a", 0, 0, 0], ["Mo", "3b", 0, 0, 0.5], ["B", "6c", 0, 0, 0.2363], ["O", "18f", 0.034, 0.4151, 0.9053]], "relaxed_in": "r²SCAN+U (U = 2.7 eV on Mo)", "starting_structure": "a calculated one from the Alexandria database"}, "ground_state": {"method": "r²SCAN+U", "program": "our DFT code", "energy_above_hull_meV_per_atom": 39, "magnetic_order": "ferromagnetic", "kind_of_order_is_decided_in_this_method": false}, "repeats": [{"of": "a calculation of effective masses", "report": ["Carrier masses, on the structure that our DFT code relaxed, by BoltzTraP2 on VASP's bands in r²SCAN+U without spin–orbit coupling, whose gap is 1.32 eV. They are averaged over the carriers in all of a band edge's valleys at 300 K, with one relaxation time. Below, k is in the reciprocal axes of the conventional cell.", "Electrons, whose edge lies at Γ: 2.27 mₑ in the ab plane and 9.43 along c, with a harmonic mean of 3.04. Their density-of-states mass, that of one band with both spins which would hold as many carriers as all their valleys do, is 1.97 mₑ. At the edge's own wavevector, the next band of its spin lies 3.29 eV higher. Among the states within 0.1 eV of the edge, that vertical distance falls to about 3.26 eV. The other spin's edge lies about 1.11 eV higher.", "Holes, whose edge lies at the zone-boundary point k = (0.5, 0, 0.5): 5.93 mₑ in the ab plane and 6.96 along c, with a harmonic mean of 6.24. Their density-of-states mass, that of one band with both spins which would hold as many carriers as all their valleys do, is 10.4 mₑ. At the edge's own wavevector, the next band of its spin lies 0.26 eV lower. Among the states within 0.1 eV of the edge, that vertical distance falls to zero. The other spin's edge lies about 1.63 eV lower.", "Each run chooses its own uniform k-mesh, which here has 675 points, so part of any difference from another run may be the mesh's.", "These masses can depend strongly on the U, and with the same U two codes differed by a quarter in one of our tests. Real carriers in such a crystal may hop as small polarons, which are left out.", "VASP can't search for the lowest filling of the d orbitals, so it was started from the one that our DFT code found, and kept that."], "run_times": {"this_calculation": ["Our DFT code, r²SCAN+U single point, 4 runs (10 atoms, spin-polarised): from 8 s (81 k-points) to 20 s (320 k-points) on 4 vCPUs (AMD EPYC), summing to 46 s.", "Our DFT code, r²SCAN+U search for the lowest filling of the orbitals, 2 runs (10 atoms, 25 k-points, spin-polarised, light settings): 5 to 23 s each on 4 vCPUs (AMD EPYC).", "BoltzTraP2, band interpolation and Boltzmann transport (10 atoms, 3 bands, 491 irreducible k-points): 11 s on 4 vCPUs (AMD EPYC)."]}}], "notes_on_the_results": {"notes": ["The remaining notes are on the crystal's structure and ground state.", "The magnetic order is undecided, since the lowest states are too close to rank with confidence.", "The gap depends on the order: in r²SCAN+U and on the same k-points, another state, with opposed spins and no net moment, has a gap that is 0.10 eV wider."], "on_the_method": {"known_error": "We have no test on magnets or on bands as narrow as its holes', whose masses depend strongly on the functional and the U, and whose real carriers often hop as small polarons."}}, "run_times": {"this_property": ["Our DFT code, r²SCAN+U single point with band energies, 6 runs (10 atoms, 8×8×8 k-mesh, spin-polarised): from 9 s (bands at 1 k-point) to 22 s (bands at 320 k-points) on 16 vCPUs (AMD EPYC), summing to 87 s.", "BoltzTraP2, band interpolation and Boltzmann transport (10 atoms, 3 bands, 644 irreducible k-points): 10 s on 4 vCPUs (AMD EPYC).", "Together these used 24 vCPU-minutes."]}}